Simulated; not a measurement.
{"film": "amorphous In–Ga oxide (In:Ga = 1:5)", "defect": "one H in an oxygen vacancy", "method": "Plane-wave PAW DFT in VASP 6.6.1, with the potentials In_d, Ga_d_GW, Zn, O and H, at 450 eV, in a periodic amorphous cell of about 72 metal atoms, made self-consistent at the one k-point (¼, ¼, ¼). Each run begins with a rough one in PBEsol, which in a charged cell gives a BRMIX warning, as it starts from neutral atoms. Every run is a single point at a structure that r²SCAN relaxed in our DFT code, in a cell that a learned potential had quenched. A defect's structure is a minimum from a search about one site. It needn't be the lowest there, nor its charge the stable one. The cell has one defect for about 100 O, and a uniform background cancels any charge. Its O are matched to the perfect film's by the least movement, which also names any vacant site, and a distance from the defect is from the nearest of that site and its H. r²SCAN and LAK are meta-GGAs, and HSE06 is a screened hybrid. A quadrupole coupling, as NMR sees it, is C_Q = eQV_zz/h, where V_zz is the largest principal value in size of the electric field gradient at the nucleus, with the atoms at rest and no spin. η is that tensor's asymmetry, from 0 to 1, and near 1 the sign of C_Q means little. Q is 2.85783 for ²H, −25.58 for ¹⁷O, 772 for ¹¹⁵In, 107 for ⁷¹Ga and 122 for ⁶⁷Zn, in mb (Pyykkö, Mol. Phys. 116, 1328, 2018), the last good to 8%. The cores are frozen, so their polarisation is left out. The atoms described are any H, any hydroxyl's O, the nearest metal to any H on metal and, where electrons are trapped, the nearby metal or pair of metals whose spheres gain most s electrons in r²SCAN. Beside an H, those must also match the metals that hold the electrons in our DFT code. If that leaves no O or no metal, the most changed one is added, which is that within 4 Å whose 1s level the defect moves most, up or down. In, Ga and Zn count as bonded to O within 2.65, 2.35 and 2.5 Å, and to H within 2.45, 2.2 and 2.25, and H to O within 1.3.", "film's_making": "The film is modelled by 8 cubic, periodic and stoichiometric cells of 180 atoms, with no surface and no hydrogen of their own. A learned potential cooled each from a melt, at 10 K/ps from 1,900 to 700 K, at no pressure. r²SCAN relaxed the cells to zero pressure, though a cube keeps a shear stress of about 1 GPa, and aged them: it put a vacancy (neutral, and +2) or a proton at each O, or a hydride beside each metal atom, relaxed, undid that and relaxed again, and kept any form that was over 0.04 eV lower with no O–O or metal–metal bond. A wider search can still find lower ones. A sputtered or ALD film isn't made so, and its structure may differ.", "known_errors": "Against PySCF's r²SCAN with all electrons in 11 small molecules, the gradients at In, Ga and Zn were on average 10 to 12% too small with the usual potentials, and 2 to 4% with semicore ones, which free the next s and p shells. With either they were about 4% too small at O, and 3% too large at H. In four cells of amorphous InGaZnO₄, semicore potentials raised In's by 10%, Ga's by 9% and Zn's by 4%. No value here is corrected for that. In five defects' cells with the usual potentials, a cutoff of 600 eV or four k-points moved an element's in r²SCAN by under 1% on average. No larger cell was tried, and no second code has repeated a film.", "lab_check": "Against seven measured couplings of Zn, Ga and O in crystalline oxides and hydroxides, r²SCAN's median miss was 20%, which misses our bar of 15%, LAK's 20% and HSE06's 18%. r²SCAN's were 20 to 26% too small at three Ga, 43% at the one Zn, and up to 17% too large at three O. With semicore potentials, which we tried afterwards, its median miss was 18%. We found none at In or H, or in a film.", "series": "Quadrupole couplings: single H atoms in oxygen vacancies in amorphous In–Ga oxide (In:Ga = 1:5)", "cell": {"name": "cell 6, site 141", "atoms_with_no_defect": "In12 Ga60 O108", "side_Å": 13.13, "film's_density_g/cm³": 5.5}, "charge": "+1", "hydrogen_is": "H on metal", "metals_about_the_vacant_site_in_the_perfect_film": "InGa2", "atoms_within_4_Å_of_the_defect_or_described_below,_by_their_numbers_in_this_cell,_xyz_in_Å": "the vacant site: -0.15 -0.26 0.31; H 179: 0.00 0.00 0.00; Ga 14: 1.45 0.56 0.12; In 2: -1.98 1.04 0.50; O 132: -1.66 0.23 2.34; O 126: 2.16 -0.59 1.49; O 79: -1.34 1.96 -1.35; O 102: -2.60 -0.46 -0.99; O 152: 2.21 1.12 -1.52; O 96: 1.79 2.27 0.76; O 156: 1.63 -2.52 -0.65; Ga 20: 1.73 -2.43 1.29; O 167: -0.88 2.55 1.61; O 118: -1.22 -3.22 -0.67; Ga 49: -2.32 0.74 -2.35; O 80: 0.22 -3.31 1.79; Ga 52: -2.68 -2.28 -1.39; Ga 32: -0.93 1.66 3.34; O 128: -2.56 -2.62 1.95; Ga 12: -1.44 -3.75 1.11; Ga 19: 0.44 -3.69 -1.33; Ga 37: 1.76 1.04 -3.29", "about_this_form": ["The film doesn't go back once this defect is undone, so its changes include a lasting rearrangement."], "nuclei": [{"nucleus": "²H of atom 179", "is": "an H on metal", "neighbours_(and_how_many_O_each_metal_has)": "Ga at 1.56 Å (3 O), In at 2.29 Å (5 O); nearest O at 2.69 and 2.73 Å", "C_Q_MHz": {"r²SCAN": 0.08, "LAK": 0.084, "HSE06": 0.081}, "η": {"r²SCAN": 0.13, "LAK": 0.13, "HSE06": 0.14}}, {"nucleus": "¹⁷O of atom 126", "is": "the most changed O within 4 Å", "neighbours_(and_how_many_O_each_metal_has)": "Ga at 1.90 Å (5 O), Ga at 1.91 Å (4 O), Ga at 1.92 Å (3 O)", "from_the_defect_Å": 2.62, "in_the_perfect_film": "Ga at 1.78 Å (4 O), Ga at 1.79 Å (4 O)", "moved_from_there_Å": 0.38, "in_the_perfect_film_in_r²SCAN": {"C_Q_MHz": -4.86, "η": 0.86}, "C_Q_MHz": {"r²SCAN": 5.27, "LAK": 4.94, "HSE06": 5.43}, "η": {"r²SCAN": 0.52, "LAK": 0.53, "HSE06": 0.53}}, {"nucleus": "⁷¹Ga of atom 14", "is": "the nearest metal to an H on metal", "neighbours": "O at 1.86, 1.89 and 1.92 Å; H at 1.56 Å; nearest metal In at 3.12 Å", "from_the_defect_Å": 1.56, "in_the_perfect_film": "O at 1.84, 1.91, 1.95, 1.98 and 2.10 Å; nearest metal In at 3.05 Å", "moved_from_there_Å": 1.43, "in_the_perfect_film_in_r²SCAN": {"C_Q_MHz": -14.4, "η": 0.74}, "C_Q_MHz": {"r²SCAN": -25.5, "LAK": -25.2, "HSE06": -26.1}, "η": {"r²SCAN": 0.78, "LAK": 0.78, "HSE06": 0.78}}], "other_atoms_within_4_Å": {"columns": "the atom (and its neighbours), its distance from the defect in Å, C_Q in MHz in the perfect film in r²SCAN, the same here in r²SCAN, LAK and HSE06, and η here in r²SCAN", "rows": ["In 2 (5 O and 1 H, was 5 O) 2.26 330 -299 -296 -316 0.72", "O 132 (InGa2) 2.58 4.57 2.41 2.13 2.56 0.78", "O 79 (InGa2, was Ga3) 2.73 6.62 5.74 5.34 5.95 0.91", "O 102 (InGa2) 2.78 5.74 5.52 5.10 5.72 0.70", "O 152 (InGa2) 2.90 5.14 -4.77 -4.46 -4.94 0.98", "O 96 (InGa2) 2.99 5.26 5.04 4.72 5.26 0.28", "O 156 (InGa2) 3.03 5.99 3.72 3.40 3.90 0.45", "Ga 20 (5 O, was 4 O) 3.03 -20.3 -25.9 -26.1 -26.9 0.48", "O 167 (InGa2, was Ga3) 3.14 4.41 4.48 4.18 4.64 0.91", "O 118 (Ga3) 3.29 5.29 5.68 5.26 5.90 0.38", "Ga 49 (4 O) 3.39 -10.0 -18.1 -18.2 -19.0 0.57", "O 80 (Ga3) 3.40 5.05 5.18 4.74 5.43 0.71", "Ga 52 (4 O) 3.66 -15.6 11.2 11.1 11.7 0.81", "Ga 32 (5 O, was 4 O) 3.67 13.0 -13.6 -13.6 -14.0 0.76", "O 128 (InGa2, was In2Ga2) 3.75 3.93 4.83 4.53 5.00 0.48", "Ga 12 (4 O, was 5 O) 3.80 13.0 -15.1 -15.2 -15.7 0.62", "Ga 19 (4 O) 3.84 -17.8 -19.4 -19.3 -20.0 0.90", "Ga 37 (4 O) 3.88 -17.2 17.2 17.2 18.1 0.92"]}, "run_times": ["r²SCAN ground state, with core levels and field gradients, in VASP, 2 runs (180 atoms): 674 to 748 s each on 16 vCPUs (AMD EPYC, Intel Xeon).", "LAK ground state, with core levels and field gradients, in VASP (180 atoms): 710 s on 16 vCPUs (AMD EPYC).", "HSE06 ground state, with core levels and field gradients, in VASP (180 atoms): 3,950 s on 16 vCPUs (AMD EPYC)."]}